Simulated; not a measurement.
{"formula": "Ba4Te3Se", "space_group": "Cmmm", "property": "effective masses", "method": {"name": "r²SCAN+rVV10 without spin–orbit coupling or phonons, as the bare bands' conductivity masses, averaged over each edge's carriers at 300 K", "program": "The DFT code and BoltzTraP2 26.3.1", "known_error": "In our tests against HSE06 with spin–orbit coupling, r²SCAN's mean masses were 8% off for the electrons of 12 semiconductors and 13% off for the holes of nine, which were mostly too light."}, "notes": ["A carrier's mass is the harmonic mean over directions.", "The distance to the next band is the least at one k-point, among the states within 0.1 eV of the edge.", "Spin–orbit coupling on its heavy atoms can change the masses markedly.", "The remaining notes are on the crystal's structure and ground state.", "The gap in r²SCAN+rVV10 is typically 20 to 30% too narrow, by our tests.", "With spin–orbit coupling a gap in r²SCAN+rVV10 is usually too narrow, so it needn't be nearer the real one than the gap without."], "structure": {"cell": {"a": 9.788, "b": 13.833, "c": 4.888}, "sites": [["Ba", "4g", 0.2403, 0, 0], ["Ba", "4j", 0, 0.2448, 0.5], ["Te", "2c", 0.5, 0, 0.5], ["Te", "4e", 0.25, 0.25, 0], ["Se", "2d", 0, 0, 0.5]], "relaxed_in": "r²SCAN+rVV10", "starting_structure": "a calculated one from the Alexandria database"}, "values": {"electron_mass_mₑ": 0.4, "electron_masses_by_direction_mₑ": {"along c": 0.38, "along a": 0.39, "along b": 0.43}, "electron_density_of_states_mass_mₑ": 0.85, "effective_density_of_conduction_states_at_300_K_per_cm3": 2e+19, "conduction_bottom_at": "Γ", "distance_to_the_next_conduction_band_eV": 0.0, "hole_mass_mₑ": 0.75, "hole_masses_by_direction_mₑ": {"along c": 0.69, "along a": 0.76, "along b": 0.8}, "hole_density_of_states_mass_mₑ": 1.1, "effective_density_of_valence_states_at_300_K_per_cm3": 2.9e+19, "valence_top_at": "Γ", "distance_to_the_next_valence_band_eV": 0.0}, "ground_state": {"method": "r²SCAN+rVV10", "program": "dft", "energy_above_hull_meV_per_atom": 15, "magnetic_order": "none"}, "run_times": {"this_property": ["r²SCAN+rVV10 single point with band energies (8 atoms, 32 k-points, bands at 33 k-points): 19 s on 4 vCPUs (AMD EPYC).", "r²SCAN+rVV10 single point with band energies, 5 runs (8 atoms, 32 k-points): from 13 s (bands at 257 k-points) to 24 s (bands at 320 k-points) on 16 vCPUs (AMD EPYC), summing to 86 s.", "BoltzTraP2, band interpolation and Boltzmann transport (8 atoms, 7 bands, 679 irreducible k-points): 19 s on 4 vCPUs (Intel Xeon).", "Together these used 25 vCPU-minutes."]}}